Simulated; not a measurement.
{"formula": "InSiTe3", "space_group": "P-31m", "property": "point defect", "of": {"defect": "F on Te's site"}, "method": {"name": "r²SCAN+rVV10 supercell at one k-point, searched from several starting structures in PBEsol, corrected for its size, and set against HSE06's band edges", "program": "VASP 6.6.1, with our DFT code for the band edges and the permittivity, and pydefect 0.10.1 for the correction", "known_error": "Twenty donors' levels were 0.15 eV from measured ones on average, but the seven deeper than 0.1 eV were 0.4 off and the worst 1.4; formation energies were 0.5 eV off for Schottky and Frenkel pairs, nearly all in halides, and a like calculation of neutral oxygen vacancies was 0.8 eV off."}, "notes": ["Charges from +1 to −1 were calculated, in a supercell of 50 atoms whose images lie 10.1 Å apart. There, at one mean-value k-point, away from Γ, VASP relaxed nine defect structures with PBEsol, and then, with r²SCAN+rVV10, the best at each charge that the defect held. A relaxation stops, often at its first step in the second functional, once it is predicted to gain under 4 meV more in the first or 8 meV in the second, and that gain is counted. One that runs out of steps may have up to 50 meV left. The size correction (after Kumagai and Oba) uses a static permittivity of 9 to 21 by axis.", "F₂ is taken as no richer than at 1000 K and 1 bar, and all else is at 0 K.", "A DX centre isn't ruled out, since the search has missed that deep state of charge −1 in other such donors. Only the nearest neighbours are listed, so longer bonds may be left out.", "The remaining notes are on the crystal's structure and ground state.", "Without spin–orbit coupling, a narrow gap in r²SCAN+rVV10 of a compound of Sb, Te, Hg or Tl can be too wide as well as too narrow.", "With spin–orbit coupling a gap in r²SCAN+rVV10 is usually too narrow, so it needn't be nearer the real one than the gap without."], "values": {"host_band_gap_eV": 0.95, "stable_charges": [1, 0], "further_charges_may_be_stable": true, "transition_levels": [{"charges": "+1/0", "above_valence_band_eV": 0.94, "below_conduction_band_eV": 0.02, "kind": "shallow donor"}], "formation_energy_with_fermi_level_at_valence_band_top_eV": {"+1": 0.34, "0": 1.28, "-1": 2.91}, "formation_energy_with_fermi_level_in_mid_gap_eV": 0.82, "growth_for_these_energies": {"favours_the_defect": "most", "chemical_potentials_from_elements_at_0_K_eV": {"F": -4.25, "Te": -0.29}, "in_equilibrium_with": ["elemental Si", "solid SiF₄ from the Materials Project", "solid In₇Te₁₀ from the Materials Project"]}}, "structure": {"cell": {"a": 7.076, "c": 7.212}, "sites": [["In", "2c", "1/3", "2/3", 0], ["Si", "2e", 0, 0, 0.1602], ["Te", "6k", 0.3389, 0, 0.2627]], "relaxed_in": "r²SCAN+rVV10", "starting_structure": "a calculated one from the Materials Project"}, "ground_state": {"method": "r²SCAN+rVV10", "program": "our DFT code", "energy_above_hull_meV_per_atom": 0, "magnetic_order": "none"}, "notes_on_the_results": {"notes": ["Aligned by the mean electrostatic potential, HSE06's valence-band top lies 0.20 eV below r²SCAN+rVV10's, and its conduction-band bottom 0.11 eV above r²SCAN+rVV10's, whose gap is 0.64 eV with the supercell's settings. These values leave out spin–orbit coupling, which narrows the ground state's gap by 0.10 eV. Unless it is said below, a deep level stays put while those edges move, so its depth changes by that edge's shift.", "The level (+1/0) is shallow: no deeper state of its electron was found by a search that began in PBEsol, and a hydrogen-like model with a calculated band mass of 0.31 free-electron masses binds it by roughly 0.016 eV. No negative state was found to be stable in the gap (though the crossing (+1/−1) lies only 0.33 eV inside the conduction band).", "At a charge of +1, it has 1 Si at 1.63 Å, where Te had 1 Si at 2.51 Å and 2 In at 3.01 Å, and lies 0.9 Å off the site.", "At a charge of −1 it or the atoms near it can rearrange, but the best such structure that was found misses being stable by 0.67 eV where it comes nearest: it has 2 In at 2.22 Å, where Te had 1 Si at 2.51 Å and 2 In at 3.01 Å, and lies 1.3 Å off the site."]}, "run_times": {"this_property": ["Our DFT code, r²SCAN single point, 2 runs (10 atoms): 5 s (4×4×4 k-mesh) and 7 s (150 k-points) on 4 vCPUs (AMD EPYC).", "Our DFT code, r²SCAN single point with band energies (10 atoms, 81 k-points, bands at 66 k-points): 5 s on 16 vCPUs (AMD EPYC).", "Our DFT code, r²SCAN single point with band energies, 4 runs (10 atoms): from 6 s (4×4×4 k-mesh, bands at 4 k-points) to 8 s (81 k-points, bands at 33 k-points) on 4 vCPUs (AMD EPYC), summing to 29 s.", "Our DFT code, HSE06 single point with band energies (10 atoms, 4×4×4 k-mesh, bands at 3 k-points): 86 s on 16 vCPUs (AMD EPYC).", "Our DFT code, r²SCAN DFPT Γ-point phonons, permittivity and Born charges with their ground state (10 atoms, 81 k-points, 192-point k-mesh for the density and further k-points of its own for the field's response): 76 s on 16 vCPUs (AMD EPYC).", "pydefect, finite-size charge corrections, 8 runs: 2 to 4 s each on 4 vCPUs (AMD EPYC), summing to 24 s.", "Its runs, timed or not, include those on the perfect crystal, and any on an element, but not those behind its hull of competing phases."]}}